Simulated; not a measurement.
{"formula": "Na4Bi3InTe8", "space_group": "R-3m", "property": "Bader charges", "method": {"name": "r²SCAN+rVV10, with Bader's analysis of the density", "program": "our DFT code", "known_error": "In our tests on over 100 crystals, our DFT code's and VASP's mean charges of an element differed by 0.01 e in the median, and by about 0.3 e at most, in perchlorates, where our DFT code's match a calculation with all the electrons."}, "notes": ["A Bader charge is not an oxidation state: in a salt it's usually smaller, and in an alloy it also counts how the atoms share the space.", "Our own script averages the atoms' charges, and gives any maximum of the density on a bond between two like atoms of a non-metal or metalloid to those atoms.", "The values leave out spin–orbit coupling.", "The remaining notes are on the crystal's structure and ground state.", "The ground state's two gaps alone don't show whether spin–orbit coupling has inverted the bands.", "Without spin–orbit coupling, the gap in r²SCAN+rVV10 of a compound of Pb, Bi or Po can be far wider than the real one, as it is in PbTe and Bi₂Te₃."], "structure": {"cell": {"a": 8.815, "c": 22.571}, "sites": [["Na", "3a", 0, 0, 0], ["Na", "9e", 0.5, 0, 0], ["Bi", "9d", 0.5, 0, 0.5], ["In", "3b", 0, 0, 0.5], ["Te", "6c", 0, 0, 0.2474], ["Te", "18h", 0.1611, 0.8389, 0.5782]], "relaxed_in": "r²SCAN+rVV10", "starting_structure": "a calculated one from the Alexandria database"}, "values": {"mean_charges_e": {"Na": 0.84, "Bi": 0.88, "In": 0.97, "Te": -0.88}, "mean_basin_volumes_Å3": {"Na": 10.3, "Bi": 26.0, "In": 20.1, "Te": 45.9}}, "ground_state": {"method": "r²SCAN+rVV10", "program": "our DFT code", "energy_above_hull_meV_per_atom": 12, "magnetic_order": "none"}, "run_times": {"this_property": ["Our DFT code, r²SCAN+rVV10 single point with Bader charges (16 atoms, 108 k-points): 18 s on 16 vCPUs (Intel Xeon)."]}}